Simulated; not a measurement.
{"formula": "ZrAuAl2", "space_group": "Cmcm", "property": "relaxed structure and formation energy", "method": {"name": "r²SCAN", "program": "our DFT code", "known_error": "On alloys and other crystals with few anions or none in our tests, it missed measured formation enthalpies by 0.05 eV per atom and volumes by 1.5% on average. Its competing phases and elements may have used any of our builds. Put on one zero, their energies agreed within 0.13 meV per atom in nine of ten, but about one magnetic run in fifty ended in another state."}, "notes": ["A learned potential took the relaxation's first steps, and DFT finished it. No distortion of lower symmetry was looked for, except any that an order of spins or orbitals brings, so the crystal may be unstable against one.", "The values with spin–orbit coupling rest on a further run, with no atom moved. All the others leave it out. In our tests on six compounds, our DFT code and VASP differed by 0.01 eV per atom on average in the coupling's effect on the formation energy.", "The hull is built from a list of measured and predicted phases of these elements, in the same method. Most of those were relaxed by a learned potential and then loosely by DFT, which in a few left the potential's cell as it was.", "In our tests the cohesive energies of 22 transition metals missed by 0.4 eV per atom on average, and a compound carries its elements' errors in proportion.", "The states at the Fermi level are averaged over about 0.1 eV.", "The formation energy is relative to ω-Zr (lower in r²SCAN than its usual form), fcc Au and fcc Al."], "structure": {"cell": {"a": 4.106, "b": 10.285, "c": 6.73}, "sites": [["Zr", "4c", 0, 0.0632, 0.25], ["Au", "4c", 0, 0.7749, 0.25], ["Al", "8f", 0, 0.3784, 0.0558]], "relaxed_in": "r²SCAN", "before_relaxation": {"source": "a calculated one from the Alexandria database", "space_group": "Cmcm", "cell": {"a": 4.128, "b": 10.378, "c": 6.753}, "sites": [["Zr", "4c", 0, 0.0626, 0.25], ["Au", "4c", 0, 0.7752, 0.25], ["Al", "8f", 0, 0.3795, 0.0552]]}}, "values": {"formation_energy_eV_per_atom": -0.584, "energy_above_hull_meV_per_atom": 50, "cohesive_energy_eV_per_atom": 4.66, "band_gap_eV": 0.0, "states_at_fermi_level_per_eV_per_atom": 0.58, "unenhanced_sommerfeld_coefficient_mJ_per_K2_per_mol_of_atoms": 1.36, "density_g_per_cm3": 8.0, "volume_Å3_per_atom": 17.76, "magnetic_order": "none", "formation_energy_with_spin_orbit_eV_per_atom": -0.611, "band_gap_with_spin_orbit_eV": 0.0, "states_at_fermi_level_with_spin_orbit_per_eV_per_atom": 0.57, "dimensions_of_bonding": 3, "is_polar": false, "nearest_neighbours_Å": {"Au–Al": 2.59, "Zr–Au": 2.96}, "neighbours": {"Zr": "3 Au (1 at 2.96 and 2 at 2.99 Å), 10 Al (4 at 2.97, 4 at 3.09 and 2 at 3.50 Å) and 2 Zr at 3.61 Å", "Au": "6 Al (2 at 2.59 and 4 at 2.66 Å) and 3 Zr (1 at 2.96 and 2 at 2.99 Å)", "Al": "3 Au (1 at 2.59 and 2 at 2.66 Å), 2 Al at 2.61 Å and 5 Zr (2 at 2.97, 2 at 3.09 and 1 at 3.50 Å) [2 more Al at 3.43 Å]"}, "shortest_distances_of_other_pairs_Å": {"Au–Au": 3.97}, "lowest_mixture_of_other_formulas": [{"formula": "Zr2AuAl3", "space_group": "R-3m", "share_of_atoms": 0.5, "formation_energy_eV_per_atom": -0.683, "structure_is_by_analogy": true}, {"formula": "AuAl2", "space_group": "Fm-3m", "share_of_atoms": 0.25, "formation_energy_eV_per_atom": -0.483, "structure_is_from": "the Materials Project"}, {"formula": "ZrAuAl", "space_group": "Pnma", "share_of_atoms": 0.25, "formation_energy_eV_per_atom": -0.689, "structure_is_from": "Alexandria"}], "energy_above_that_mixture_meV_per_atom": 50}, "notes_on_the_results": {"notes": ["Another structure of this formula, one from Alexandria in space group P4/mmm, lies 17 meV per atom below the crystal. That structure has a formation energy of −0.601 eV per atom and 17.4 Å³ per atom, and is listed with 4 atoms in its primitive cell. On its own mesh of k-points, that structure's gap is zero in r²SCAN.", "No lower state came from starting with parallel or opposed spins."]}, "run_times": {"relaxation_and_ground_state": ["The learned potential PET-MAD, first guess at the structure, which DFT may not use (8 atoms): 9 s on 4 vCPUs (AMD EPYC).", "Our DFT code, r²SCAN single point, 9 runs (8 atoms): from 8 s (240 k-points, light settings) to 43 s (240 k-points, spin-polarised, light settings) on 4 vCPUs, summing to 2.6 min.", "Our DFT code, r²SCAN single point, 4 runs (16 atoms, spin-polarised, light settings): from 12 s (120 k-points) to 56 s (144 k-points) on 16 vCPUs (AMD EPYC), summing to 1.8 min.", "Our DFT code, r²SCAN relaxation, 2 runs (8 atoms): 13 s (300 k-points, 6 steps) and 13 s (600 k-points, 4 steps) on 16 vCPUs (AMD EPYC).", "Our DFT code, r²SCAN single point with band energies (8 atoms, 320 k-points, bands at 261 k-points): 9 s on 16 vCPUs (AMD EPYC).", "Our DFT code, r²SCAN single point with density of states (8 atoms, 144 k-points, 1,152-point k-mesh for the density of states): 10 s on 4 vCPUs (AMD EPYC).", "Our DFT code, r²SCAN+SOC single point with density of states (8 atoms, 144 k-points, 1,152-point k-mesh for the density of states): 20 s on 16 vCPUs (AMD EPYC).", "Together these used 56 vCPU-minutes."]}}